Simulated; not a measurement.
{"formula": "C24H26N4S2", "space_group": "P-1", "property": "relaxed structure and formation energy", "method": {"name": "r²SCAN+rVV10", "program": "dft", "known_error": "On molecular and organic crystals with hydrogen in our tests, none with a Hubbard U, it put 14 formation energies 0.1 eV per atom below their measured enthalpies, and made volumes 5% too small, on average. Its competing phases and elements may have used any of our builds. Put on one zero, their energies agreed within 0.13 meV per atom in nine of ten, but about one magnetic run in fifty ended in another state."}, "notes": ["The hull is built from a list of measured and predicted phases of these elements, in the same method. Most of those were relaxed by a learned potential and then loosely by DFT, which in a few left the potential's cell as it was.", "The formation energy leaves out zero-point energy, which matters with so much hydrogen.", "The cohesive energy is relative to free atoms, and not to free molecules.", "An organic compound can lie far above the hull and still keep, since its bonds change only over high barriers.", "The groups are judged by their atoms' distances, and leave out bonds to metals.", "A label such as C1 counts that element's sites, in the structure's order.", "The formation energy is relative to graphite, H₂ molecules, N₂ molecules and orthorhombic S₈.", "Our list of phases has no other structure of this formula, so none was compared.", "In a crystal of molecules, the gap in r²SCAN+rVV10 was typically 35 to 45% narrower than by G₀W₀ in our tests."], "caution": "Some of these results are doubtful; see the notes after them.", "values": {"formation_energy_eV_per_atom": -0.035, "energy_above_hull_meV_per_atom": 170, "cohesive_energy_eV_per_atom": 4.88, "band_gap_eV": 2.04, "gap_is_direct": false, "least_direct_gap_eV": 2.25, "density_g_per_cm3": 1.42, "volume_Å3_per_atom": 9.09, "magnetic_order": "none", "covalent_groups_of_non_metals_per_formula_unit": {"C24H26N4S2": 1}, "dimensions_of_bonding": 0, "is_polar": false, "nearest_neighbours_Å": {"C–H": 1.08, "C–N": 1.31, "C–C": 1.38, "C–S": 1.72}, "neighbours": {"C1 and C5": "1 H at 1.08 Å and 2 C at 1.38 to 1.40 Å (C–C–C 119 to 120°)", "C2 and C7": "1 H at 1.09 Å, 1 N at 1.33 to 1.34 Å and 1 C at 1.38 to 1.39 Å (N–C–C 124°)", "C3": "1 N at 1.31 Å, 1 C at 1.43 Å (N–C–C 124°) and 1 S at 1.72 Å", "C4": "3 H at 1.09 Å and 1 C at 1.52 Å", "C6": "3 C (2 at 1.40 and 1 at 1.45 Å)", "C8, C9 and C12": "2 H at 1.09 to 1.10 Å (106 to 107° apart) and 2 C at 1.50 to 1.53 Å (C–C–C 111 to 113°)", "C10": "1 N at 1.36 Å and 2 C at 1.39 and 1.50 Å", "C11": "2 C at 1.39 and 1.45 Å (131° apart) and 1 S at 1.73 Å", "H1, H2, H3, H4, H5, H6, H7, H8, H9, H10, H11, H12 and H13": "1 C at 1.08 to 1.10 Å", "N1 and N2": "2 C at 1.31 to 1.36 Å (112 to 117° apart)", "S": "2 C at 1.72 and 1.73 Å (89° apart)"}, "lowest_mixture_of_other_formulas": [{"formula": "(NH4)2S", "space_group": "Fm-3m", "share_of_atoms": 0.393, "formation_energy_eV_per_atom": -0.377, "structure_is_from": "OQMD"}, {"formula": "C", "share_of_atoms": 0.384}, {"formula": "CH4", "space_group": "I-43m", "share_of_atoms": 0.223, "formation_energy_eV_per_atom": -0.258, "structure_is_from": "the Materials Project"}], "energy_above_that_mixture_meV_per_atom": 170}, "structure": {"cell": {"a": 5.228, "b": 8.713, "c": 11.677, "alpha": 92.86, "beta": 78.04, "gamma": 79.21}, "sites": [["C", "2i", 0.0247, 0.2263, 0.2377], ["C", "2i", 0.0785, 0.9509, 0.3375], ["C", "2i", 0.1244, 0.4682, 0.4596], ["C", "2i", 0.075, 0.1819, 0.9256], ["C", "2i", 0.1621, 0.9428, 0.6294], ["C", "2i", 0.1945, 0.7991, 0.6792], ["C", "2i", 0.2565, 0.1115, 0.2101], ["C", "2i", 0.2419, 0.3063, 0.9319], ["C", "2i", 0.3011, 0.3782, 0.8155], ["C", "2i", 0.4451, 0.4391, 0.2983], ["C", "2i", 0.4425, 0.6832, 0.644], ["C", "2i", 0.4483, 0.514, 0.8209], ["H", "2i", 0.0198, 0.3355, 0.1976], ["H", "2i", 0.1134, 0.7691, 0.098], ["H", "2i", 0.1039, 0.8385, 0.3747], ["H", "2i", 0.0288, 0.1308, 0.009], ["H", "2i", 0.1398, 0.3984, 1.0027], ["H", "2i", 0.1158, 0.4175, 0.7858], ["H", "2i", 0.1818, 0.0877, 0.8577], ["H", "2i", 0.3245, 0.9728, 0.5664], ["H", "2i", 0.3201, 0.6146, 0.8779], ["H", "2i", 0.4276, 0.1308, 0.1457], ["H", "2i", 0.3798, 0.5244, 0.14], ["H", "2i", 0.4314, 0.2539, 0.9537], ["H", "2i", 0.4236, 0.2857, 0.7494], ["N", "2i", 0.2043, 0.5228, 0.3584], ["N", "2i", 0.2878, 0.9759, 0.2586], ["S", "2i", 0.3443, 0.3097, 0.4897]], "relaxed_in": "r²SCAN+rVV10", "before_relaxation": {"source": "a measured one from the Crystallography Open Database", "space_group": "P-1", "cell": {"a": 5.482, "b": 9.311, "c": 11.76, "alpha": 82.34, "beta": 77.41, "gamma": 73.26}, "sites": [["C", "2i", 0.0134, 0.2493, 0.272], ["C", "2i", 0.0458, 0.9589, 0.3396], ["C", "2i", 0.124, 0.4714, 0.4613], ["C", "2i", 0.1402, 0.1659, 0.9426], ["C", "2i", 0.1875, 0.9367, 0.6306], ["C", "2i", 0.208, 0.7859, 0.6636], ["C", "2i", 0.238, 0.1356, 0.2466], ["C", "2i", 0.2661, 0.2901, 0.9398], ["C", "2i", 0.3471, 0.3585, 0.82], ["C", "2i", 0.4312, 0.4557, 0.3035], ["C", "2i", 0.4536, 0.6702, 0.6327], ["C", "2i", 0.4669, 0.4878, 0.8175], ["H", "2i", 0.0106, 0.3486, 0.2462], ["H", "2i", 0.0146, 0.7955, 0.0897], ["H", "2i", 0.0543, 0.8585, 0.3632], ["H", "2i", 0.0966, 0.1269, 0.0219], ["H", "2i", 0.1459, 0.3684, 0.9865], ["H", "2i", 0.1965, 0.3948, 0.783], ["H", "2i", 0.2581, 0.087, 0.8974], ["H", "2i", 0.331, 0.9671, 0.5885], ["H", "2i", 0.3372, 0.57, 0.8567], ["H", "2i", 0.3845, 0.162, 0.2036], ["H", "2i", 0.3923, 0.5454, 0.1393], ["H", "2i", 0.4177, 0.2508, 0.9758], ["H", "2i", 0.4716, 0.2808, 0.774], ["N", "2i", 0.1916, 0.536, 0.3584], ["N", "2i", 0.2601, 0.9914, 0.2792], ["S", "2i", 0.346, 0.3115, 0.5009]]}}, "measured": ["Measured at 291 K: a = 5.482 Å, b = 9.311 Å, c = 11.760 Å, α = 82.34°, β = 77.41° and γ = 73.26° (Journal of Organic Chemistry, 2013; COD 4028046). The relaxed volume is 9.0% smaller. In the measured cell, the relaxed fractional coordinates put the farthest atom 0.74 Å from its measured place."], "notes_on_the_results": {"notes": ["DFT reaches this structure both by itself and after a learned potential has taken the relaxation's first steps. No distortion of lower symmetry was looked for, except any that an order of spins or orbitals brings, so the crystal may be unstable against one.", "The crystal's relaxation moved far from the starting structure.", "Its volume ends 9% smaller and its cell's b ends 6% shorter than in the measured structure from which it began. The calculation leaves out thermal and zero-point expansion.", "The strongest bonds, judged by their lengths, form separate C₂₄H₂₆N₄S₂ groups, and the shortest contact between those is H–H at 2.09 Å. Between atoms other than H it is C–C at 3.23 Å.", "No moments survive from a start with parallel spins.", "The band gap is indirect, from the zone-boundary point k = (0, 0, 0.5) to the zone-boundary point k = (0.5, 0.5, 0). The least direct gap lies at a point near k = (0.33, 0.06, 0.06). Here k is in the reciprocal axes of the conventional cell."]}, "run_times": {"relaxation_and_ground_state": ["The learned potential PET-MAD, first guess at the structure, which DFT may not use (56 atoms): 29 s on 4 vCPUs (Intel Xeon).", "r²SCAN+rVV10 single point, 2 runs (56 atoms, 16 k-points, spin-polarised): 13 to 18 s each on 16 vCPUs (Intel Xeon).", "r²SCAN+rVV10 relaxation, 5 runs (56 atoms): from 10 s (24 k-points, 2 steps) to 47 s (16 k-points, 15 steps) on 16 vCPUs (Intel Xeon), summing to 2.1 min.", "r²SCAN+rVV10 single point with band energies, 3 runs (56 atoms, 24 k-points): from 11 s (bands at 15 k-points) to 33 s (bands at 111 k-points) on 16 vCPUs (Intel Xeon), summing to 70 s.", "Together these used 62 vCPU-minutes."]}}